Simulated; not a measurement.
{"formula": "Sm2Ir3Ge5", "space_group": "Ibam", "property": "electric field gradients and quadrupole couplings", "method": {"name": "r²SCAN", "program": "our DFT code", "known_error": "These runs use's own PAW data, which differ from the ground state's."}, "notes": ["The gradients are for atoms at rest. Vzz is the tensor's principal value of largest size. A coupling is the size of eQVzz/h, for the isotope's tabulated quadrupole moment Q (Stone, IAEA, INDC(NDS)-0833, 2021). A site's number counts its element's sites in the structure's order.", "Spin–orbit coupling is left out, which can move the gradients at and beside Ir. In our tests it moved some heavy elements' by next to nothing, and Bi's in Bi₂Se₃ by over half.", "In our tests on five metals of lanthanides with 4f in the core, each relaxed in both codes, our DFT code's and VASP's gradients at atoms other than the lanthanide and Pt differed by up to a quarter, and small ones and their asymmetries by more.", "Any hyperfine field from the 4f moments of Sm is left out.", "The remaining notes are on the crystal's structure and ground state.", "Sm is calculated as trivalent, with its 4f electrons held in the core, so their moment and levels are left out. Its PAW file is pslibrary's, regenerated with an added f projector that was set by agreement with VASP.", "The ground state's values with spin–orbit coupling are our DFT code's without it, plus the changes that VASP finds in r²SCAN, since our DFT code can't add it with our PAW files that hold 4f electrons in the core."], "caution": "Some of these results are doubtful; see the notes after them.", "structure": {"cell": {"a": 10.188, "b": 11.82, "c": 6.054}, "sites": [["Sm", "8j", 0.2275, 0.3672, 0], ["Ir", "4a", 0, 0, 0.25], ["Ir", "8j", 0.1107, 0.6414, 0], ["Ge", "4b", 0.5, 0, 0.25], ["Ge", "8g", 0, 0.2249, 0.25], ["Ge", "8j", 0.16, 0.0997, 0]], "relaxed_in": "r²SCAN", "starting_structure": "a calculated one from the Materials Project"}, "values": {"sites": {"Sm": {"Vzz_1e21_V_per_m2": null}, "Ir1": {"Vzz_1e21_V_per_m2": -16.9, "asymmetry": 0.85, "Vzz_axis": "along a", "isotope": "191Ir", "quadrupole_coupling_size_MHz": 333, "highest_NQR_line_MHz": 186}, "Ir2": {"Vzz_1e21_V_per_m2": -6.49, "asymmetry": 0.54, "Vzz_axis": "at 38° to its shortest bond (to Ge)", "isotope": "191Ir", "quadrupole_coupling_size_MHz": 128, "highest_NQR_line_MHz": 67.1}, "Ge1": {"Vzz_1e21_V_per_m2": 5.89, "asymmetry": 0.06, "isotope": "73Ge", "quadrupole_coupling_size_MHz": 27.9, "highest_NQR_line_MHz": 4.65}, "Ge2": {"Vzz_1e21_V_per_m2": 9.31, "asymmetry": 0.75, "isotope": "73Ge", "quadrupole_coupling_size_MHz": 44.1, "highest_NQR_line_MHz": 7.01}, "Ge3": {"Vzz_1e21_V_per_m2": -10.5, "asymmetry": 0.24, "isotope": "73Ge", "quadrupole_coupling_size_MHz": 49.6, "highest_NQR_line_MHz": 8.23}}}, "ground_state": {"method": "r²SCAN", "program": "our DFT code", "energy_above_hull_meV_per_atom": 0, "magnetic_order_without_4f_moments": "none"}, "notes_on_the_results": {"notes": ["In 10²¹ V/m², Vzz comes out as −4.76 (asymmetry 0.74) at Sm. That isn't given as a value, since the 4f electrons are frozen as a round shell, which leaves out their own gradient.", "By Löwdin's projections in our DFT code, Ir1's d orbitals hold 8.07 electrons, and dxy + dx²−y² − (dxz + dyz)/2 − dz² is −0.10, with z along the axis of Vzz; Ir2's d orbitals hold 8.10 electrons, and dxy + dx²−y² − (dxz + dyz)/2 − dz² is +0.06, with z along the axis of Vzz. These counts move charge from anions to cations, so they compare only between sites with like neighbours, and to about 0.03 electron. A positive imbalance makes Vzz more positive, but uneven p orbitals, which aren't counted, often outweigh it.", "The gradient at Ir1 and Ir2 is less sure than the known error says.", "At Ge1, Ge2 and Ge3, a coarser mesh of k-points may change the gradient by up to a quarter, or by 0.04 × 10²¹ V/m² where it is small.", "Where the asymmetry is near 1, Vzz's sign and axis say little."]}, "run_times": {"this_property": ["Our DFT code, r²SCAN single point with electric field gradients (20 atoms, 540 k-points): 2.5 min on 4 vCPUs (Intel Xeon).", "Our DFT code, r²SCAN single point with electric field gradients on a coarser k-mesh as a check (20 atoms, 288 k-points): 57 s on 4 vCPUs (Intel Xeon).", "Our DFT code, r²SCAN single point (20 atoms, 288 k-points): 33 s on 16 vCPUs (AMD EPYC).", "Together these used 22 vCPU-minutes."]}}